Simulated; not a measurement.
{"material": "amorphous SiO₂/largely crystalline HfO₂ with an oxide layer of 75% Tb and 25% Ca", "family": "dipole layers between amorphous silica and largely crystalline hafnia", "design": {"dopant": "Tb", "codopant": "Ca", "share": 25}, "added_cations_1e14_per_cm2": {"Ca": 1.81, "Tb": 5.44}, "method": "Learned potentials made this structure. NEP89 quenched the two films, and PET-MAD relaxed them, and then, with every mass set to 25 u, melted the middle of the stack at 5000 K, held it at 3200 K for 4.5 ps, cooled it to 1400 K in 9 ps and then to 100 K, and relaxed it. r²SCAN in our DFT code at 500 eV (PAW, Γ point, dipole correction) then relaxed it for up to 12 steps, towards 0.12 eV/Å. Atoms tagged 0 stayed where the potentials put them, and those tagged 2 moved as one body. The undoped stacks' and crystalline oxides' values were calculated beforehand in our DFT code, with the same PAW files. A threshold shift is the vacuum step of a blank, which is the same stack with a layer of HfO₂, less this stack's. The learned potential is poor for open 4f shells, so it melted Y in place of Tb, and only the DFT relaxation tells the two apart. There Tb is trivalent, with its 4f electrons held in the core, so their levels are left out of the gap.", "check_against_measurements": "This method missed its check: for six elements, differences between mean shifts were 0.32 V off, where 0.25 was allowed and predicting no change gives 0.44. That supports a large change's direction, and not its size. The other quantities are unchecked. No measured shift was compared for Ca. No measured shift was compared for Tb.", "limits": "There is no silicon channel, gate metal or fixed charge, and the layer was put at the interface by hand. The potentials have no explicit long-range electrostatics. PET-MAD's energies favour large dipoles more than r²SCAN's do, so it probably exaggerates differences between layers. The slab's free faces can set its gap. The melt's height is fixed by an assumed volume for each oxide, which the added thickness mostly repeats.", "note": "This is one small glass. Its step scatters from glass to glass by 0.6 to 1.2 V, depending on the layer, so only the mean of many is a prediction. A state's shares are as our DFT code divides it among the atoms, and another division would give other shares.", "caution": "Some of these results are doubtful; see the notes after them.", "zero_of_the_shifts": "The blank only adds HfO₂ to HfO₂, which should shift nothing, yet its vacuum step lies 0.26 ± 0.05 V from that of the stack with no layer, for an unknown cause. So the zero of these shifts is unsure by about that much, and those from the blank were mostly more negative than the measured ones.", "threshold_shift_of_all_cells_V": {"mean": -0.544, "standard_error": 0.074, "cells": 127, "mean_from_the_stack_with_no_layer": -0.282}, "r2SCAN": {"vacuum_step_hafnia_less_silica_eV": -0.524, "slab_gap_eV": 4.581, "highest_filled_state_shares": {"O": 0.95, "Si": 0.0, "Hf": 0.04, "Tb": 0.01, "Ca": 0.0}, "lowest_empty_state_shares": {"O": 0.39, "Si": 0.0, "Hf": 0.59, "Tb": 0.02, "Ca": 0.0}, "threshold_shift_V": 0.07, "largest_force_left_eV_per_angstrom": 0.078, "dopants": {"Ca": {"effective_coordination_number": 4.31, "oxygen_bond_angstrom": 2.331, "share_of_its_oxygens_on_Si": 0.25, "share_of_its_oxygens_on_Hf": 0.62}, "Tb": {"effective_coordination_number": 5.05, "oxygen_bond_angstrom": 2.254, "share_of_its_oxygens_on_Si": 0.46, "share_of_its_oxygens_on_Hf": 0.5}}, "Si_O_Si_bridges": 43, "oxygens_on_one_Si": 10, "O_O_bonds": 0}, "structure_from_the_learned_potentials": {"cell_angstrom": [10.5, 10.5, 29.0], "elements": "O O Si Si Si O O O Si O O Si O O Si O Si O Si Si O O O O O Si O Si O O O O Si O Si Si O O Si O O O O Si O O O O O O Si O O Si O O O O O O Si O Si O Si Si O O O Si Si O O O O O O O Hf O O Hf O Hf O Hf Hf O Hf O Hf Hf O O Hf O O O Hf O O O O O O Hf O O Hf O O Hf O O Hf O Hf O Hf O Hf Hf Hf O Hf O Hf O O O Hf O O O O O O O O O Hf O O Hf Tb O O O O Tb O Tb Ca O Tb O Tb O O Tb O O Ca", "tags": "1110001110011001101110100001111000000010001001111010111100111110101110002211112111212211122112112221222112211121111121111221221112121211221111121111111111111111111", "positions_angstrom": [[8.427, 9.045, 11.052], [0.105, 10.424, 11.146], [3.444, 7.304, 12.322], [5.177, 0.056, 6.808], [10.236, 8.836, 7.194], [8.065, 0.122, 8.507], [4.483, 4.688, 16.561], [2.887, 0.691, 10.501], [7.947, 5.822, 13.896], [1.141, 4.42, 7.587], [4.697, 5.555, 5.627], [0.111, 3.308, 10.78], [9.94, 0.724, 13.76], [2.021, 5.082, 5.223], [1.091, 3.98, 6.021], [1.94, 0.378, 12.958], [7.872, 8.444, 12.48], [6.965, 6.523, 6.771], [9.921, 9.126, 10.396], [5.353, 3.427, 9.005], [1.103, 6.44, 9.242], [5.476, 10.496, 8.371], [8.134, 6.553, 9.234], [4.266, 1.364, 6.409], [8.49, 2.088, 6.778], [3.159, 6.142, 5.753], [2.283, 10.496, 5.437], [6.669, 0.719, 9.202], [2.073, 6.526, 11.872], [1.35, 2.796, 9.812], [5.583, 4.292, 10.408], [9.384, 10.019, 6.398], [2.674, 8.983, 5.951], [4.204, 9.258, 6.528], [2.622, 1.268, 6.421], [8.585, 3.684, 6.434], [8.774, 4.814, 7.615], [2.877, 6.382, 7.34], [2.561, 1.797, 9.357], [6.706, 0.15, 6.202], [2.934, 7.616, 5.069], [1.292, 8.655, 6.783], [4.536, 0.476, 12.608], [8.154, 0.487, 6.929], [1.854, 2.555, 5.843], [0.01, 7.758, 11.066], [3.136, 5.007, 9.618], [7.916, 6.765, 12.456], [6.534, 2.335, 8.87], [9.471, 7.399, 7.001], [6.127, 0.155, 12.31], [7.084, 4.106, 5.844], [8.078, 4.366, 13.153], [0.381, 0.831, 12.483], [6.429, 0.529, 10.755], [0.126, 4.974, 11.15], [10.009, 3.853, 5.588], [5.543, 4.683, 7.991], [3.232, 8.864, 11.897], [8.582, 8.794, 13.862], [0.857, 6.421, 10.839], [6.054, 3.25, 14.992], [3.163, 10.476, 11.917], [2.164, 1.002, 7.981], [4.149, 5.036, 10.939], [2.068, 5.464, 8.404], [9.104, 3.225, 10.279], [3.938, 2.628, 9.045], [0.373, 2.423, 12.124], [8.352, 6.4, 7.633], [6.032, 5.204, 6.517], [10.206, 9.215, 8.774], [9.329, 3.334, 22.286], [1.824, 10.194, 21.667], [7.631, 8.968, 16.931], [9.727, 1.983, 16.062], [0.769, 8.764, 15.657], [4.809, 1.42, 17.349], [3.266, 8.595, 22.116], [2.205, 6.805, 17.95], [9.614, 1.755, 20.188], [8.81, 8.464, 18.626], [9.908, 8.678, 23.931], [5.867, 3.752, 20.984], [1.854, 1.6, 23.592], [3.035, 1.558, 21.929], [6.21, 10.397, 17.466], [4.54, 9.144, 16.645], [0.998, 2.895, 16.521], [4.083, 3.376, 22.082], [8.641, 1.415, 22.082], [0.501, 0.108, 19.845], [9.572, 10.277, 18.135], [6.765, 4.751, 22.827], [5.899, 0.075, 20.885], [2.383, 1.47, 16.294], [9.72, 7.028, 22.045], [7.167, 7.741, 23.857], [5.891, 6.615, 22.906], [2.281, 10.065, 18.559], [9.834, 10.17, 21.791], [1.459, 3.55, 21.793], [1.935, 8.646, 23.746], [6.715, 1.985, 21.458], [1.366, 4.61, 15.671], [0.581, 6.921, 23.506], [1.678, 6.81, 21.807], [1.927, 1.699, 20.248], [6.033, 7.402, 19.957], [2.377, 5.082, 20.028], [1.847, 5.025, 23.815], [3.032, 1.428, 18.39], [7.621, 3.442, 17.626], [10.015, 6.835, 18.054], [8.882, 1.769, 17.983], [5.288, 9.262, 19.184], [8.674, 5.238, 22.047], [4.808, 6.816, 18.353], [0.848, 3.404, 19.73], [7.656, 4.425, 20.391], [1.046, 6.809, 19.761], [2.978, 5.171, 22.107], [0.466, 3.383, 23.487], [4.976, 5.752, 20.983], [8.337, 8.538, 22.452], [9.85, 1.418, 23.774], [3.481, 8.458, 18.272], [10.246, 5.191, 20.251], [7.102, 0.766, 19.018], [7.334, 10.331, 22.45], [3.705, 5.103, 18.399], [9.87, 5.209, 23.827], [0.114, 8.59, 19.794], [5.351, 8.386, 21.669], [7.372, 6.824, 21.461], [7.688, 8.893, 20.245], [3.896, 6.761, 23.167], [4.262, 0.019, 22.354], [7.39, 1.148, 16.404], [6.343, 9.044, 12.508], [5.81, 3.107, 16.92], [4.366, 1.26, 20.092], [5.142, 3.844, 19.01], [0.642, 10.268, 23.38], [8.623, 5.115, 18.611], [3.819, 4.273, 12.303], [9.082, 6.111, 15.013], [10.186, 3.742, 18.027], [2.965, 8.014, 20.193], [8.021, 5.041, 10.755], [6.468, 6.038, 14.563], [9.415, 9.908, 15.44], [2.617, 10.028, 15.197], [7.05, 1.01, 13.263], [4.584, 4.891, 14.252], [4.547, 6.587, 11.314], [8.061, 2.425, 14.365], [3.727, 6.988, 13.868], [2.387, 3.433, 18.182], [0.492, 6.579, 16.009], [0.681, 1.626, 18.323], [7.372, 6.896, 18.495], [6.155, 7.285, 16.388]]}, "structure_after_r2SCAN": {"cell_angstrom": [10.5, 10.5, 29.0], "elements": "O O Si Si Si O O O Si O O Si O O Si O Si O Si Si O O O O O Si O Si O O O O Si O Si Si O O Si O O O O Si O O O O O O Si O O Si O O O O O O Si O Si O Si Si O O O Si Si O O O O O O O Hf O O Hf O Hf O Hf Hf O Hf O Hf Hf O O Hf O O O Hf O O O O O O Hf O O Hf O O Hf O O Hf O Hf O Hf O Hf Hf Hf O Hf O Hf O O O Hf O O O O O O O O O Hf O O Hf Tb O O O O Tb O Tb Ca O Tb O Tb O O Tb O O Ca", "tags": "1110001110011001101110100001111000000010001001111010111100111110101110002211112111212211122112112221222112211121111121111221221112121211221111121111111111111111111", "positions_angstrom": [[8.371, 9.079, 10.944], [0.051, 10.511, 10.954], [3.328, 7.319, 12.232], [5.177, 0.056, 6.808], [10.236, 8.836, 7.194], [8.065, 0.122, 8.507], [4.291, 4.743, 16.213], [2.891, 0.724, 10.426], [7.816, 5.784, 13.639], [1.141, 4.42, 7.587], [4.697, 5.555, 5.627], [0.114, 3.326, 10.689], [9.715, 0.76, 13.423], [2.021, 5.082, 5.223], [1.091, 3.98, 6.021], [1.82, 0.33, 12.787], [7.79, 8.371, 12.301], [6.965, 6.523, 6.771], [9.879, 9.148, 10.352], [5.345, 3.412, 8.979], [1.105, 6.464, 9.22], [5.476, 10.496, 8.371], [8.131, 6.6, 9.21], [4.266, 1.364, 6.409], [8.49, 2.088, 6.778], [3.159, 6.142, 5.753], [2.283, 10.496, 5.437], [6.666, 0.714, 9.204], [1.975, 6.475, 11.858], [1.364, 2.851, 9.731], [5.541, 4.26, 10.389], [9.384, 10.019, 6.398], [2.674, 8.983, 5.951], [4.204, 9.258, 6.528], [2.622, 1.268, 6.421], [8.585, 3.684, 6.434], [8.774, 4.814, 7.615], [2.877, 6.382, 7.34], [2.556, 1.836, 9.315], [6.706, 0.15, 6.202], [2.934, 7.616, 5.069], [1.292, 8.655, 6.783], [4.407, 0.292, 12.572], [8.154, 0.487, 6.929], [1.854, 2.555, 5.843], [-0.017, 7.806, 11.059], [3.132, 4.994, 9.554], [7.879, 6.713, 12.207], [6.543, 2.336, 8.873], [9.471, 7.399, 7.001], [6.0, 0.013, 12.253], [7.084, 4.106, 5.844], [7.952, 4.343, 12.864], [0.311, 0.884, 12.298], [6.357, 0.546, 10.752], [0.031, 4.986, 11.033], [10.009, 3.853, 5.588], [5.543, 4.683, 7.991], [3.083, 8.807, 11.616], [8.473, 8.683, 13.699], [0.774, 6.44, 10.798], [5.857, 3.335, 14.624], [3.056, 10.407, 11.779], [2.164, 1.002, 7.981], [4.079, 4.959, 10.889], [2.068, 5.464, 8.404], [9.127, 3.123, 10.178], [3.933, 2.637, 8.968], [0.445, 2.484, 12.04], [8.352, 6.4, 7.633], [6.032, 5.204, 6.517], [10.206, 9.215, 8.774], [9.123, 3.538, 21.796], [1.617, 10.399, 21.178], [7.436, 9.168, 16.498], [9.563, 2.16, 15.632], [0.671, 8.903, 15.288], [4.6, 1.554, 16.912], [3.06, 8.799, 21.626], [2.013, 6.968, 17.473], [9.4, 1.967, 19.696], [8.609, 8.65, 18.185], [9.702, 8.882, 23.441], [5.698, 3.948, 20.553], [1.648, 1.804, 23.103], [2.829, 1.762, 21.44], [6.003, 10.557, 17.056], [4.366, 9.33, 16.194], [0.849, 3.102, 16.042], [3.877, 3.581, 21.592], [8.434, 1.62, 21.592], [0.31, 0.294, 19.364], [9.388, 10.457, 17.669], [6.558, 4.955, 22.337], [5.696, 0.271, 20.421], [2.2, 1.657, 15.858], [9.514, 7.232, 21.555], [6.96, 7.945, 23.368], [5.685, 6.819, 22.416], [2.074, 10.247, 18.068], [9.628, 10.374, 21.301], [1.252, 3.754, 21.303], [1.729, 8.85, 23.256], [6.503, 2.186, 21.017], [1.381, 4.773, 15.177], [0.374, 7.125, 23.016], [1.471, 7.014, 21.318], [1.701, 1.892, 19.773], [5.821, 7.598, 19.468], [2.159, 5.28, 19.55], [1.64, 5.23, 23.326], [2.828, 1.618, 17.938], [7.481, 3.617, 17.19], [9.845, 7.063, 17.589], [8.714, 1.964, 17.556], [5.074, 9.449, 18.71], [8.468, 5.442, 21.557], [4.614, 7.002, 17.848], [0.652, 3.613, 19.248], [7.461, 4.632, 19.899], [0.835, 7.001, 19.274], [2.771, 5.375, 21.617], [0.26, 3.587, 22.997], [4.751, 5.954, 20.467], [8.13, 8.742, 21.963], [9.644, 1.622, 23.284], [3.267, 8.62, 17.797], [10.03, 5.402, 19.775], [6.881, 0.949, 18.617], [7.127, 10.535, 21.96], [3.562, 5.262, 18.008], [9.664, 5.413, 23.337], [-0.085, 8.783, 19.348], [5.144, 8.59, 21.179], [7.157, 7.024, 20.974], [7.481, 9.09, 19.775], [3.69, 6.966, 22.678], [4.056, 0.223, 21.864], [7.195, 1.366, 16.079], [6.231, 8.896, 12.312], [5.66, 3.212, 16.557], [4.144, 1.45, 19.63], [4.984, 3.984, 18.59], [0.436, 10.472, 22.89], [8.437, 5.332, 18.093], [3.609, 4.097, 12.127], [8.942, 6.009, 14.769], [10.081, 4.013, 17.51], [2.776, 8.206, 19.704], [7.971, 4.931, 10.586], [6.327, 6.046, 14.236], [9.299, 10.015, 15.15], [2.538, 10.173, 14.916], [6.876, 0.765, 13.314], [4.35, 4.932, 14.013], [4.467, 6.48, 11.368], [7.877, 2.441, 14.082], [3.601, 7.161, 13.798], [2.215, 3.61, 17.739], [0.41, 6.714, 15.578], [0.469, 1.834, 17.847], [7.168, 7.117, 18.018], [5.934, 7.53, 15.838]]}, "notes_on_the_results": {"known_limit": "Where our DFT code holds a lanthanide's 4f shell in the core, it uses pslibrary's PAW files with an added f projector. That projector was set by agreement with VASP, so a repeat in VASP isn't wholly independent. "}, "run_times": ["melt and quench of 2 cells with the learned potential PET-MAD, 64 runs (163 atoms): 2,043 to 5,479 s each on 4 vCPUs (AMD EPYC, Intel Xeon).", "r²SCAN relaxation in our DFT code, 127 runs (163 atoms): 131 to 1,026 s each on 16 vCPUs (AMD EPYC, Intel Xeon).", "HSE06 single point in our DFT code, 4 runs (163 atoms): 568 to 912 s each on 16 vCPUs (AMD EPYC, Intel Xeon)."]}